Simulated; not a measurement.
{"material": "amorphous SiO₂/largely crystalline HfO₂ with an oxide layer of 75% Pm and 25% Mg", "family": "dipole layers between amorphous silica and largely crystalline hafnia", "design": {"dopant": "Pm", "codopant": "Mg", "share": 25}, "added_cations_1e14_per_cm2": {"Mg": 1.81, "Pm": 5.44}, "method": "Learned potentials made this structure. NEP89 quenched the two films, and PET-MAD relaxed them, and then, with every mass set to 25 u, melted the middle of the stack at 5000 K, held it at 3200 K for 4.5 ps, cooled it to 1400 K in 9 ps and then to 100 K, and relaxed it. r²SCAN in our DFT code at 500 eV (PAW, Γ point, dipole correction) then relaxed it for up to 12 steps, towards 0.12 eV/Å. Atoms tagged 0 stayed where the potentials put them, and those tagged 2 moved as one body. The undoped stacks' and crystalline oxides' values were calculated beforehand in our DFT code, with the same PAW files. A threshold shift is the vacuum step of a blank, which is the same stack with a layer of HfO₂, less this stack's. The learned potential is poor for open 4f shells, so it melted La in place of Pm, and only the DFT relaxation tells the two apart. There Pm is trivalent, with its 4f electrons held in the core, so their levels are left out of the gap.", "check_against_measurements": "This method missed its check: for six elements, differences between mean shifts were 0.32 V off, where 0.25 was allowed and predicting no change gives 0.44. That supports a large change's direction, and not its size. The other quantities are unchecked. No measured shift was compared for Pm.", "limits": "There is no silicon channel, gate metal or fixed charge, and the layer was put at the interface by hand. The potentials have no explicit long-range electrostatics. PET-MAD's energies favour large dipoles more than r²SCAN's do, so it probably exaggerates differences between layers. The slab's free faces can set its gap. The melt's height is fixed by an assumed volume for each oxide, which the added thickness mostly repeats.", "note": "This is one small glass. Its step scatters from glass to glass by 0.6 to 1.2 V, depending on the layer, so only the mean of many is a prediction. A state's shares are as our DFT code divides it among the atoms, and another division would give other shares.", "caution": "Some of these results are doubtful; see the notes after them.", "zero_of_the_shifts": "The blank only adds HfO₂ to HfO₂, which should shift nothing, yet its vacuum step lies 0.26 ± 0.05 V from that of the stack with no layer, for an unknown cause. So the zero of these shifts is unsure by about that much, and those from the blank were mostly more negative than the measured ones.", "threshold_shift_of_all_cells_V": {"mean": -0.619, "standard_error": 0.078, "cells": 128, "mean_from_the_stack_with_no_layer": -0.355}, "r2SCAN": {"vacuum_step_hafnia_less_silica_eV": -1.12, "slab_gap_eV": 3.831, "highest_filled_state_shares": {"O": 0.94, "Si": 0.02, "Hf": 0.0, "Pm": 0.02, "Mg": 0.01}, "lowest_empty_state_shares": {"O": 0.42, "Si": 0.0, "Hf": 0.57, "Pm": 0.01, "Mg": 0.0}, "threshold_shift_V": 0.346, "largest_force_left_eV_per_angstrom": 0.386, "dopants": {"Mg": {"effective_coordination_number": 3.81, "oxygen_bond_angstrom": 2.032, "share_of_its_oxygens_on_Si": 0.56, "share_of_its_oxygens_on_Hf": 0.44}, "Pm": {"effective_coordination_number": 4.98, "oxygen_bond_angstrom": 2.341, "share_of_its_oxygens_on_Si": 0.48, "share_of_its_oxygens_on_Hf": 0.57}}, "Si_O_Si_bridges": 42, "oxygens_on_one_Si": 12, "O_O_bonds": 0}, "structure_from_the_learned_potentials": {"cell_angstrom": [10.5, 10.5, 29.0], "elements": "O O O O O O Si O O O O Si O Si O O O O O O Si Si O O O Si O O Si Si O O Si O O O Si Si O O O Si O Si O Si O O O O O Si Si Si O O Si Si O Si O Si O Si O O O Si O O O Si O O O Hf O O O Hf Hf Hf O O O Hf Hf O O O O O O O O O O O Hf O O Hf O Hf O Hf O O Hf Hf O O Hf O O Hf Hf Hf O O O O O Hf Hf Hf O O O O O O Hf O O O Hf Hf O O Hf Hf O O O O Pm O Mg O Pm Pm Pm O O O O Pm Pm O O Mg O", "tags": "1000110101101101010001000110101111010011010010111001100011011011001000101211222212112122121222211111122121122121211221122221211112122112111222121111111111111111111", "positions_angstrom": [[0.073, 5.23, 13.435], [0.661, 9.747, 8.168], [6.392, 0.08, 5.903], [7.056, 6.276, 7.793], [8.799, 4.118, 11.905], [6.78, 4.579, 10.013], [3.548, 4.322, 8.415], [0.505, 8.225, 12.818], [1.014, 5.761, 5.545], [1.85, 8.986, 10.534], [6.802, 8.129, 10.576], [2.032, 4.522, 5.844], [4.973, 6.608, 11.327], [7.627, 9.022, 9.552], [0.21, 8.219, 6.05], [8.577, 2.168, 9.46], [8.786, 9.761, 6.893], [3.452, 5.425, 9.571], [6.623, 9.384, 8.318], [3.448, 2.837, 9.062], [7.683, 5.137, 8.724], [1.282, 7.783, 11.486], [4.848, 4.446, 7.446], [6.923, 8.059, 5.968], [3.56, 4.6, 5.192], [9.831, 6.903, 9.297], [6.224, 3.904, 12.478], [0.083, 6.417, 7.957], [1.574, 10.189, 9.476], [8.781, 2.547, 7.918], [7.871, 9.047, 14.809], [3.797, 4.306, 11.829], [4.769, 4.187, 13.202], [2.49, 6.718, 11.813], [0.452, 0.403, 5.79], [0.733, 3.051, 11.895], [10.4, 6.648, 6.346], [6.131, 1.59, 6.471], [0.32, 6.936, 10.526], [8.137, 10.314, 10.298], [1.228, 3.154, 5.395], [10.121, 3.813, 12.817], [7.602, 1.926, 7.03], [0.953, 1.858, 6.356], [8.972, 8.244, 9.064], [5.069, 4.354, 5.839], [8.786, 5.782, 9.708], [5.956, 8.384, 13.078], [6.118, 1.632, 10.453], [2.431, 1.623, 6.966], [10.278, 2.245, 7.41], [1.416, 1.564, 11.757], [7.678, 1.361, 10.596], [3.51, 1.493, 8.158], [5.62, 2.829, 5.519], [5.017, 1.381, 7.624], [6.26, 7.38, 11.868], [7.348, 4.699, 11.597], [8.871, 6.285, 5.86], [3.623, 5.794, 11.138], [0.91, 0.906, 10.323], [7.275, 6.494, 6.201], [5.522, 8.096, 15.684], [6.24, 9.037, 14.592], [2.263, 4.556, 7.456], [8.531, 4.134, 7.786], [0.998, 0.698, 13.065], [10.399, 9.663, 6.723], [6.222, 5.468, 5.446], [3.064, 0.186, 8.967], [5.58, 0.024, 14.595], [7.186, 9.444, 6.782], [9.945, 9.0, 18.248], [4.056, 10.216, 23.795], [5.788, 6.49, 18.175], [9.184, 7.789, 19.607], [9.292, 2.569, 21.794], [7.552, 7.776, 23.75], [7.558, 10.218, 23.798], [5.803, 3.817, 23.378], [5.848, 2.481, 19.623], [7.555, 1.158, 22.273], [5.648, 1.178, 17.971], [7.555, 1.327, 20.146], [4.053, 2.523, 23.745], [0.992, 8.966, 16.745], [4.058, 6.403, 22.272], [9.305, 0.039, 21.984], [2.21, 4.893, 18.873], [4.052, 4.966, 23.803], [2.042, 9.719, 18.394], [2.298, 2.563, 21.793], [0.558, 4.962, 23.808], [9.3, 7.817, 21.792], [5.807, 0.04, 21.981], [9.326, 1.903, 17.779], [2.361, 2.111, 18.277], [9.192, 6.278, 18.238], [1.94, 3.144, 19.848], [7.506, 6.561, 20.155], [0.049, 4.051, 19.383], [5.808, 9.068, 23.37], [5.801, 2.566, 21.79], [4.176, 5.137, 18.498], [7.553, 4.967, 23.807], [9.286, 2.497, 19.703], [4.138, 3.739, 19.918], [0.548, 2.52, 23.748], [9.302, 3.817, 23.382], [5.851, 7.919, 19.656], [5.807, 5.287, 21.988], [4.149, 1.216, 20.122], [7.555, 6.406, 22.278], [4.024, 6.686, 20.101], [3.637, 4.687, 16.608], [2.309, 9.065, 23.371], [0.559, 6.4, 22.275], [9.322, 3.066, 16.114], [2.371, 7.117, 17.802], [2.314, 7.812, 21.786], [7.548, 2.524, 23.751], [4.062, 7.773, 23.743], [9.306, 5.29, 21.996], [2.51, 8.054, 19.559], [4.055, 1.154, 22.27], [0.643, 5.672, 17.893], [0.642, 7.042, 19.951], [0.375, 7.068, 16.2], [0.534, 1.572, 20.234], [0.563, 7.771, 23.742], [7.648, 3.814, 19.67], [2.306, 5.285, 21.985], [9.306, 9.069, 23.376], [10.27, 10.186, 15.828], [8.032, 4.467, 16.504], [0.556, 10.212, 23.801], [7.419, 5.222, 18.325], [3.666, 0.538, 18.274], [4.336, 9.129, 19.172], [2.303, 0.037, 21.982], [0.554, 1.152, 22.275], [2.304, 3.816, 23.378], [7.929, 1.617, 15.598], [5.808, 7.815, 21.786], [7.38, 6.239, 12.251], [4.711, 5.542, 14.006], [3.646, 6.893, 15.487], [2.525, 9.038, 15.434], [2.406, 3.142, 16.609], [5.798, 3.864, 17.998], [8.242, 10.323, 17.245], [9.655, 7.039, 14.223], [9.214, 0.445, 13.697], [7.465, 8.935, 19.12], [3.513, 1.416, 16.229], [4.395, 2.84, 13.987], [8.257, 1.545, 12.08], [5.719, 2.451, 15.914], [3.248, 0.412, 14.13], [0.604, 4.087, 16.591], [9.804, 2.866, 14.134], [4.508, 2.423, 10.98], [3.034, 1.523, 11.813]]}, "structure_after_r2SCAN": {"cell_angstrom": [10.5, 10.5, 29.0], "elements": "O O O O O O Si O O O O Si O Si O O O O O O Si Si O O O Si O O Si Si O O Si O O O Si Si O O O Si O Si O Si O O O O O Si Si Si O O Si Si O Si O Si O Si O O O Si O O O Si O O O Hf O O O Hf Hf Hf O O O Hf Hf O O O O O O O O O O O Hf O O Hf O Hf O Hf O O Hf Hf O O Hf O O Hf Hf Hf O O O O O Hf Hf Hf O O O O O O Hf O O O Hf Hf O O Hf Hf O O O O Pm O Mg O Pm Pm Pm O O O O Pm Pm O O Mg O", "tags": "1000110101101101010001000110101111010011010010111001100011011011001000101211222212112122121222211111122121122121211221122221211112122112111222121111111111111111111", "positions_angstrom": [[0.004, 5.282, 13.186], [0.661, 9.747, 8.168], [6.392, 0.08, 5.903], [7.056, 6.276, 7.793], [8.775, 4.008, 11.783], [6.739, 4.542, 9.973], [3.548, 4.322, 8.415], [0.498, 8.397, 12.687], [1.014, 5.761, 5.545], [1.896, 8.978, 10.456], [6.906, 8.261, 10.709], [2.032, 4.522, 5.844], [4.973, 6.69, 11.107], [7.662, 9.033, 9.534], [0.21, 8.219, 6.05], [8.636, 2.216, 9.47], [8.786, 9.761, 6.893], [3.407, 5.412, 9.571], [6.623, 9.384, 8.318], [3.448, 2.837, 9.062], [7.683, 5.137, 8.724], [1.292, 7.826, 11.419], [4.848, 4.446, 7.446], [6.923, 8.059, 5.968], [3.56, 4.6, 5.192], [9.819, 6.877, 9.291], [6.174, 3.806, 12.412], [0.083, 6.417, 7.957], [1.585, 10.202, 9.449], [8.781, 2.547, 7.918], [8.152, 8.978, 14.046], [3.804, 4.429, 11.895], [4.803, 4.32, 13.228], [2.502, 6.795, 11.791], [0.452, 0.403, 5.79], [0.89, 3.142, 11.687], [10.4, 6.648, 6.346], [6.131, 1.59, 6.471], [0.318, 6.947, 10.507], [8.324, 10.331, 10.133], [1.228, 3.154, 5.395], [10.197, 3.834, 12.585], [7.602, 1.926, 7.03], [0.953, 1.858, 6.356], [8.931, 8.176, 8.995], [5.069, 4.354, 5.839], [8.776, 5.758, 9.729], [5.762, 8.258, 13.088], [6.214, 1.543, 10.366], [2.431, 1.623, 6.966], [10.278, 2.245, 7.41], [1.64, 1.679, 11.67], [7.774, 1.318, 10.562], [3.51, 1.493, 8.158], [5.62, 2.829, 5.519], [5.017, 1.381, 7.624], [6.233, 7.349, 11.827], [7.334, 4.635, 11.544], [8.871, 6.285, 5.86], [3.614, 5.858, 11.11], [0.998, 0.928, 10.336], [7.275, 6.494, 6.201], [6.118, 8.598, 15.694], [6.55, 9.182, 14.241], [2.263, 4.556, 7.456], [8.531, 4.134, 7.786], [1.326, 0.802, 13.009], [10.399, 9.663, 6.723], [6.222, 5.468, 5.446], [3.064, 0.186, 8.967], [5.939, 0.177, 14.034], [7.186, 9.444, 6.782], [10.388, 8.909, 17.909], [4.484, 10.16, 23.341], [6.153, 6.438, 17.658], [9.62, 7.626, 19.172], [9.721, 2.513, 21.339], [7.981, 7.72, 23.295], [7.987, 10.162, 23.343], [6.232, 3.761, 22.923], [6.257, 2.391, 19.144], [7.983, 1.102, 21.818], [6.112, 1.057, 17.506], [7.983, 1.248, 19.681], [4.482, 2.467, 23.29], [1.354, 8.791, 16.375], [4.487, 6.347, 21.817], [9.734, -0.017, 21.529], [2.605, 4.932, 18.657], [4.481, 4.91, 23.349], [2.434, 9.698, 17.979], [2.727, 2.507, 21.338], [0.987, 4.906, 23.353], [9.729, 7.761, 21.338], [6.236, -0.016, 21.526], [9.809, 1.705, 17.399], [2.974, 2.2, 17.715], [9.626, 6.112, 17.814], [2.409, 3.047, 19.358], [7.877, 6.452, 19.684], [0.462, 3.93, 18.82], [6.236, 9.012, 22.915], [6.23, 2.51, 21.335], [4.564, 5.071, 18.16], [7.982, 4.911, 23.353], [9.728, 2.423, 19.268], [4.578, 3.657, 19.545], [0.977, 2.464, 23.294], [9.731, 3.761, 22.928], [6.269, 7.855, 19.187], [6.235, 5.231, 21.533], [4.557, 1.138, 19.655], [7.984, 6.35, 21.823], [4.453, 6.652, 19.658], [3.812, 4.944, 16.337], [2.738, 9.009, 22.916], [0.988, 6.344, 21.82], [9.755, 2.939, 15.778], [2.672, 7.156, 17.39], [2.743, 7.756, 21.331], [7.976, 2.468, 23.296], [4.491, 7.717, 23.289], [9.735, 5.234, 21.541], [2.892, 8.031, 19.154], [4.484, 1.098, 21.816], [1.115, 5.488, 17.409], [1.05, 6.981, 19.598], [0.683, 6.951, 15.833], [0.994, 1.506, 19.772], [0.992, 7.715, 23.287], [8.052, 3.716, 19.167], [2.735, 5.229, 21.53], [9.735, 9.013, 22.921], [10.461, 9.798, 15.427], [8.458, 4.339, 16.087], [0.985, 10.156, 23.346], [7.798, 5.125, 17.85], [4.08, 0.441, 17.792], [4.744, 9.04, 18.678], [2.732, -0.019, 21.527], [0.983, 1.096, 21.82], [2.733, 3.76, 22.923], [8.354, 1.38, 15.292], [6.236, 7.759, 21.331], [7.317, 6.164, 12.182], [4.971, 5.736, 13.871], [4.372, 7.117, 15.506], [2.924, 8.894, 15.031], [3.034, 3.162, 15.892], [6.139, 3.764, 17.502], [8.693, 10.253, 17.009], [9.796, 7.139, 14.076], [9.573, 0.336, 13.423], [7.902, 8.838, 18.711], [3.958, 1.102, 15.777], [4.376, 3.093, 14.173], [8.296, 1.441, 12.058], [6.173, 2.066, 15.445], [3.537, 0.22, 13.774], [1.056, 3.913, 16.131], [10.033, 2.767, 13.816], [4.767, 2.564, 10.938], [3.262, 1.638, 11.698]]}, "notes_on_the_results": {"known_limit": "Where our DFT code holds a lanthanide's 4f shell in the core, it uses pslibrary's PAW files with an added f projector. That projector was set by agreement with VASP, so a repeat in VASP isn't wholly independent. "}, "run_times": ["melt and quench of 2 cells with the learned potential PET-MAD, 64 runs (163 atoms): 2,687 to 6,973 s each on 4 vCPUs (AMD EPYC, Intel Xeon).", "r²SCAN relaxation in our DFT code, 128 runs (163 atoms): 160 to 1,145 s each on 16 vCPUs (AMD EPYC, Intel Xeon).", "HSE06 single point in our DFT code, 4 runs (163 atoms): 549 to 961 s each on 16 vCPUs (AMD EPYC, Intel Xeon)."]}